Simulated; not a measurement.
{"formula": "RhAs3", "space_group": "Im-3", "property": "surface energy and work function", "of": {"face": "(1 0 0)", "terminations": ["As, with Rh at 0.86 Å beneath it as cut", "As, with As at 1.26 Å and Rh at 2.12 Å beneath it as cut"]}, "method": {"name": "r²SCAN on a slab", "program": "dft", "known_error": "In our r²SCAN tests, work functions were 0.2 eV too low on average and up to 0.7 (37 faces of 16 crystals), and five elements' mean surface energies within 21% of measurement; compounds' are untested."}, "notes": ["The surface stress is rough: in our test on one face of a metal, it went from 0.8 to 1.9 N/m with the mesh and the thickness.", "The cut breaks 5.5 As–As (2.48 to 2.58 Å) and 5.5 Rh–As (2.45 Å) bonds per nm², for the two new faces together.", "The slab's two sides differ, so its energy and stress are their means, and any pair of numbers is in the order of the terminations.", "The slab is bare and stoichiometric. A learned potential (PET-OMat) chose its cut and starting positions, from which r²SCAN relaxed it, with its middle held. A reconstruction may have been missed, and no other thickness was tried."], "caution": "The crystal's structure or ground state is in some doubt; see the notes after the results.", "values": {"mean_surface_energy_J_per_m2": 1.12, "work_function_eV": [4.86, 5.23], "mean_tensile_surface_stress_averaged_over_directions_N_per_m": -0.6, "outer_atoms_move_out_from_slab_middle_A": [{"As": {"least": -0.42, "greatest": -0.09}}, {"As": 0.01}]}, "structure": {"cell": {"a": 8.499}, "sites": [["Rh", "8c", 0.25, 0.25, 0.25], ["As", "24g", 0, 0.1457, 0.3485]], "relaxed_in": "r²SCAN", "starting_structure": "a measured one from the Crystallography Open Database", "slab": {"atoms": 48, "thickness_A": 12.7, "surface_cell": {"a": 8.5, "b": 8.5, "gamma": 90.0}}}, "ground_state": {"method": "r²SCAN", "program": "dft", "energy_above_hull_meV_per_atom": 0, "magnetic_order": "none"}, "notes_on_the_results": {"notes": ["Another cut of this face gives 1.25 J/m².", "The remaining notes are on the crystal's structure and ground state.", "The ground state's bands, in r²SCAN, touch or overlap only slightly, and that functional can close a real gap."]}, "run_times": {"this_property": ["The learned potential PET-OMat, first guess at the structure, which DFT may not use (16 atoms): 13 s on 4 vCPUs (Intel Xeon).", "The learned potential PET-OMat, screening and relaxations of candidate slabs, 3 runs (at most 112 atoms): from 77 s (1 face) to 3.4 min (7 faces) on 16 vCPUs (AMD EPYC), summing to 6.0 min.", "r²SCAN relaxation in a fixed cell, 7 runs (cell with vacuum): from 52 s (32 atoms, 25 k-points, 6 steps) to 4.5 min (96 atoms, 9 k-points, 7 steps) on 16 vCPUs (AMD EPYC), summing to 16 min.", "r²SCAN single point, 12 runs: from 58 s (32 atoms, 64 k-points, cell with vacuum) to 3.0 min (64 atoms, 32 k-points, cell with vacuum) on 16 vCPUs (AMD EPYC), summing to 22 min.", "Together these used 12 vCPU-hours.", "These runs were for 7 cuts of its faces together."]}}